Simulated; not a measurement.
{"formula": "Sc3AsSe2", "space_group": "Immm", "property": "shifts of the vibrations at Γ with pressure", "method": {"name": "harmonic modes at Γ, from force constants by perturbation theory in r²SCAN, in cells with 2% less and more volume, with the shape and atoms relaxed", "program": "The DFT code, with our own scripts for the modes and their slopes", "known_error": "In our only test on a metal, Sb, the slope was nearly twice the measured one, while in 14 insulators without moments, half of 62 measured slopes, all under 10 cm⁻¹ per GPa, were met within 0.4."}, "notes": ["A Grüneisen parameter is −d ln ν/d ln V, and a slope is that times the frequency over the bulk modulus, both at zero pressure and 0 K.", "In our tests, two codes' Grüneisen parameters differed by up to 0.15 for lines above 170 cm⁻¹, and mostly by up to 0.4 for those from 90 to 150, and none under 90 was compared. For a line near 90 cm⁻¹ that pressure softens fast, they were −5.9 and −4.4.", "In our tests on 20 non-magnetic metals in r²SCAN, 1.5 times the k-points along each axis changed the highest line's Grüneisen parameter by 3% or less in 18, and by 10 and 14% in the other two.", "The k-points can move a metal's low modes far: in our tests a denser mesh raised one by half in one metal, and made a large imaginary one real in another."], "caution": "Some of these results are doubtful; see the notes after them.", "structure": {"cell": {"a": 3.866, "b": 5.447, "c": 11.658}, "sites": [["Sc", "2a", 0, 0, 0], ["Sc", "4i", 0, 0, 0.3431], ["As", "2d", 0.5, 0, 0.5], ["Se", "4j", 0.5, 0, 0.1691]], "relaxed_in": "r²SCAN", "starting_structure": "a calculated one from the Alexandria database"}, "values": {"highest_mode_slope_cm-1_per_GPa": 4.1, "highest_mode_gruneisen_parameter": 1.33, "least_gruneisen_parameter_of_modes_from_50_cm-1": 0.0, "modes": [{"frequency_cm-1": 102, "symmetry": "B3g", "allowed_in": "Raman", "gruneisen_parameter": 0.0, "slope_cm-1_per_GPa": 0.0, "kinetic_energy_and_motion": "Se 58%, Sc 42%"}, {"frequency_cm-1": 109, "symmetry": "B2u", "allowed_in": "infrared", "gruneisen_parameter": 0.2, "slope_cm-1_per_GPa": 0.2, "kinetic_energy_and_motion": "Sc 43%, As 38%, Se 19%"}, {"frequency_cm-1": 133, "symmetry": "B3u", "allowed_in": "infrared", "gruneisen_parameter": 1.9, "slope_cm-1_per_GPa": 2.9, "kinetic_energy_and_motion": "Sc 49%, As 30%, Se 21%"}, {"frequency_cm-1": 140, "symmetry": "B2g", "allowed_in": "Raman", "gruneisen_parameter": 1.3, "slope_cm-1_per_GPa": 2.0, "kinetic_energy_and_motion": "Se 77%, Sc 23%"}, {"frequency_cm-1": 141, "symmetry": "B1u", "allowed_in": "infrared", "gruneisen_parameter": 1.4, "slope_cm-1_per_GPa": 2.3, "kinetic_energy_and_motion": "Sc 63%, As 22%"}, {"frequency_cm-1": 156, "symmetry": "Ag", "allowed_in": "Raman", "gruneisen_parameter": 0.9, "slope_cm-1_per_GPa": 1.6, "kinetic_energy_and_motion": "Se 76%, Sc 24%"}, {"frequency_cm-1": 190, "symmetry": "B2g", "allowed_in": "Raman", "gruneisen_parameter": 2.45, "slope_cm-1_per_GPa": 5.4, "kinetic_energy_and_motion": "Sc 77%, Se 23%; stretches Sc–Se"}, {"frequency_cm-1": 199, "symmetry": "B3u", "allowed_in": "infrared", "gruneisen_parameter": 2.42, "slope_cm-1_per_GPa": 5.6, "kinetic_energy_and_motion": "Sc 60%, Se 33%; stretches Sc–Se"}, {"frequency_cm-1": 204, "symmetry": "Ag", "allowed_in": "Raman", "gruneisen_parameter": 2.16, "slope_cm-1_per_GPa": 5.1, "kinetic_energy_and_motion": "Sc 76%, Se 24%; stretches Sc–Se"}, {"frequency_cm-1": 205, "symmetry": "B1u", "allowed_in": "infrared", "gruneisen_parameter": 2.11, "slope_cm-1_per_GPa": 5.0, "kinetic_energy_and_motion": "Sc 46%, Se 39%, As 15%; stretches Sc–Se"}, {"frequency_cm-1": 232, "symmetry": "B2u", "allowed_in": "infrared", "gruneisen_parameter": 2.36, "slope_cm-1_per_GPa": 6.3, "kinetic_energy_and_motion": "Sc 60%, Se 36%; stretches Sc–Se"}, {"frequency_cm-1": 233, "symmetry": "B3g", "allowed_in": "Raman", "gruneisen_parameter": 2.4, "slope_cm-1_per_GPa": 6.5, "kinetic_energy_and_motion": "Sc 58%, Se 42%; stretches Sc–Se"}, {"frequency_cm-1": 255, "symmetry": "B1u", "allowed_in": "infrared", "gruneisen_parameter": 1.5, "slope_cm-1_per_GPa": 4.4, "kinetic_energy_and_motion": "Sc 54%, As 42%; stretches Sc–As"}, {"frequency_cm-1": 259, "symmetry": "B2u", "allowed_in": "infrared", "gruneisen_parameter": 1.72, "slope_cm-1_per_GPa": 5.2, "kinetic_energy_and_motion": "Sc 60%, As 38%; stretches Sc–As"}, {"frequency_cm-1": 266, "symmetry": "B3u", "allowed_in": "infrared", "gruneisen_parameter": 1.33, "slope_cm-1_per_GPa": 4.1, "kinetic_energy_and_motion": "Sc 55%, As 43%; stretches Sc–As"}], "bulk_modulus_GPa": 86, "percent_change_of_axes_for_1_percent_of_volume": {"a": 0.33, "b": 0.31, "c": 0.36}}, "ground_state": {"method": "r²SCAN", "program": "dft", "energy_above_hull_meV_per_atom": 6, "magnetic_order": "none"}, "notes_on_the_results": {"notes": ["If it's really a metal, free electrons largely hide the infrared lines.", "A separate calculation of its harmonic spectrum, by frozen waves, found no imaginary mode at its own wavevectors."]}, "run_times": {"this_property": ["r²SCAN relaxation in a fixed cell, 6 runs (6 atoms, 960 k-points): from 10 s (1 step) to 26 s (4 steps) on 16 vCPUs (Intel Xeon), summing to 1.9 min.", "r²SCAN DFPT Γ-point phonons with their ground state, 3 runs (6 atoms, 960 k-points): 10 to 15 min each on 16 vCPUs (Intel Xeon), summing to 37 min.", "Together these used 10 vCPU-hours."]}}